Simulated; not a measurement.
{"formula": "Sc3ZnN", "space_group": "Cmmm", "property": "Bader charges", "method": {"name": "r²SCAN, with Bader's analysis of the density", "program": "our DFT code", "known_error": "In our tests on over 100 crystals, our DFT code's and VASP's mean charges of an element differed by 0.01 e in the median, and by about 0.3 e at most, in perchlorates, where our DFT code's match a calculation with all the electrons."}, "notes": ["Sites are numbered by element in the order of the structure's list, and are given only where an element's atoms differ by 0.05 e or more.", "A Bader charge is not an oxidation state: in a salt it's usually smaller, and in an alloy it also counts how the atoms share the space.", "Our own script averages the atoms' charges, and gives any maximum of the density on a bond between two like atoms of a non-metal or metalloid to those atoms.", "Electrons between the atoms, as in an electride, count as an atom's unless the density has a maximum there."], "caution": "The crystal's structure or ground state is in some doubt; see the notes after the results.", "structure": {"cell": {"a": 6.214, "b": 12.462, "c": 4.389}, "sites": [["Sc", "4e", 0.25, 0.25, 0], ["Sc", "4g", 0.2463, 0, 0], ["Sc", "4j", 0, 0.1366, 0.5], ["Zn", "4j", 0, 0.3784, 0.5], ["N", "4i", 0, 0.1291, 0]], "relaxed_in": "r²SCAN", "starting_structure": "a calculated one from the Alexandria database"}, "values": {"mean_charges_e": {"Sc": 1.38, "Zn": -2.06, "N": -2.06}, "charges_of_unlike_sites_e": {"Sc1": 1.46, "Sc2": 1.49, "Sc3": 1.18}, "mean_basin_volumes_Å3": {"Sc": 12.9, "Zn": 32.0, "N": 14.3}}, "ground_state": {"method": "r²SCAN", "program": "our DFT code", "energy_above_hull_meV_per_atom": 78, "magnetic_order": "none"}, "notes_on_the_results": {"notes": ["The remaining notes are on the crystal's structure and ground state.", "The crystal lies 78 meV per atom above another structure of this formula, one from OQMD in space group R-3c."]}, "run_times": {"this_property": ["Our DFT code, r²SCAN single point with Bader charges (10 atoms, 504 k-points): 23 s on 4 vCPUs (AMD EPYC)."]}}